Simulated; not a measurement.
{"film": "amorphous TeO₂", "guest": "Re", "charge": "+1", "method": "Plane-wave PAW DFT in our DFT code, at Γ, in fixed periodic cells with one added atom of the guest. Many starts were proposed by a learned potential, and r²SCAN found every structure here, with a cutoff of 330 eV, coarse grids and a held total spin. Energies are single points at those structures, with a free spin and the program's search for lower electronic states, in r²SCAN, r²SCAN+rVV10 and PBEsol at 570 eV, and in HSE06 and DD-PBE0 at 510 eV. (The cutoffs are smooth, and the program's warnings quote their upper ends, 10% higher.) Another method may prefer another site, spin or path than r²SCAN's. DD-PBE0 is PBE0 with 1/ε∞ of exact exchange, here 0.22. A full shell with a wide gap was tested for a magnetic state only in r²SCAN. There is no spin–orbit coupling, and no thermal or zero-point term. A cell's highest filled and lowest empty Kohn–Sham levels are given where they lie at the guest, shifted for its images, which can put them outside the gap.", "cells": "The film is modelled by 6 periodic cells, with no surface, which were chosen from 8 for a low energy and a wide gap. First the learned potential PET-MAD-S 1.6 quenched them from the melt at a median rate of about 50 K/ps, with springs to keep hot anions from pairing. r²SCAN, in an earlier build of our DFT code, then aged each by keeping whichever of over 100 local disturbances lowered it, and r²SCAN+rVV10 relaxed it to zero stress. This record uses 2 of them.", "check_against_measurements": "This film and charge haven't been checked. In the method's main check, which it missed, singly charged ions' barriers in SiO₂ and As₂Se₃ were about a quarter too low. Six looser comparisons were from 56% too low to 31% too high, and four disputed or doubtful measurements were missed by factors of 2 to 9.", "known_errors": "Cells' barriers scatter by a median 21% of their mean. A missed chain leaves a barrier too high, and a missed site too low. Searched twice as hard from another seed, 11 barriers under 2.8 eV moved by a mean of 7% (37% at worst). Higher ones are usually too high: 11 moved by a mean of 12% (39% at worst), mostly downwards. The RPA, at r²SCAN's structures, differed from 113 full shells' barriers by a mean of 4%, and VASP's r²SCAN from 14 barriers by 1%. In cells four times as large, 9 barriers at charge +1 moved by a mean of 1.4%, and 3 other saddles weren't found again. Real films have rarer and deeper traps, and other defects, than a few small cells do.", "film_alone": {"atoms_in_a_cell": {"O": 68, "Te": 34}, "density_g_per_cm3": 5.61, "r²SCAN_permittivity_at_Γ_as_a_median_of_three_cells": {"static": 24.56, "optical": 4.49}, "gap_at_Γ_eV": {"r²SCAN": 3.12, "r²SCAN+rVV10": 3.09, "PBEsol": 2.74, "HSE06": 3.91, "DD-PBE0": 4.42}}, "definitions": "A cell's barrier is the highest top on the lowest chain of hops found that takes the guest from its lowest site to a site at least 10 Å away, and counts from the lowest site. The search, in r²SCAN, pulled the guest from the low sites in many directions, ran elastic bands between some of them, converged the saddles that mattered, and relaxed to both sides of each. The other methods were run only at the first site and r²SCAN's one or two highest tops, so they can miss their own highest. It's that atom's own barrier, with no field and no other defect. The charge is the whole cell's, and the barrier has no correction for its images. The film's strain energy is that of its atoms as they stand, with the guest taken away, over the untouched film. Its lasting change compares the last site with the first, each emptied and relaxed. Two of the film's atoms count as bonded up to 0.33 Å over their covalent radii's sum, unless both are Si, Ge, B or P and they share two or more N, O or C neighbours. A bond is listed as broken or made only if their distance also changes by over 0.5 Å, and a metal's contacts with metals, Si or Ge aren't listed.", "this_charge's_mean_energy_over_the_stablest_at_mid-gap_eV": {"r²SCAN": 0.23, "HSE06": 0.61}, "methods_spread_percent_of_r²SCAN's": 6, "methods_agree_on_the_cells'_order": true, "rates": {"about": "log₁₀ of the rate a second of such a move, from each method's mean barrier, with an assumed prefactor of 10¹³ a second, no field, and the film and the charge unchanged. An error of 0.2 eV is 1.5 powers of ten at 400 °C.", "100 °C": {"r²SCAN": -68.4, "r²SCAN+rVV10": -68.0, "PBEsol": -63.6, "HSE06": -66.6, "DD-PBE0": -66.8, "r²SCAN's_slowest_and_fastest_cells": [-75.8, -61.0]}, "400 °C": {"r²SCAN": -32.1, "r²SCAN+rVV10": -31.9, "PBEsol": -29.5, "HSE06": -31.1, "DD-PBE0": -31.2, "r²SCAN's_slowest_and_fastest_cells": [-36.2, -28.0]}}, "by_cell": {"cell 1": {"search": "241 pulls (88 of them drawing together atoms of the film that had lost a bond) and 6 bands met 267 sites and 6 converged saddles, in 18,933 force calls, of which the last 8,370 gained little or nothing.", "r²SCAN": {"first_site": {"film's_bonds_changed": {"broken": {"Te–O": 30}, "made": {"Te–O": 30, "Te–Te": 1}}, "neighbours_Å": "O 1.72, O 1.76, O 1.82, O 1.94, O 2.03, O 2.10", "guest's_Bader_charge_e": 3.09, "cell's_moment_μB": 0, "lowest_empty_level": {"over_the_film's_valence_edge_eV": 2.23, "share_on_the_guest": 0.36}, "film's_strain_energy_eV": 16.9, "atoms_within_3.6_Å_of_the_guest_xyz": "O 1.43 -0.94 -0.03; O 0.73 1.60 0.07; O -0.30 -0.09 1.80; O -0.26 0.05 -1.92; O -1.13 -1.68 -0.19; O -1.90 0.89 -0.04; O 2.04 -1.25 -2.63"}, "highest_top": {"distance_from_the_lowest_site_Å": 2.7, "film's_bonds_changed_since_then": {"broken": {"Te–O": 12, "Te–Te": 1}, "made": {"Te–O": 13}}, "neighbours_Å": "O 1.75, O 1.76, O 1.90, O 2.01, O 2.12", "guest's_Bader_charge_e": 2.35, "cell's_moment_μB": 0, "highest_filled_level": {"over_the_film's_valence_edge_eV": 1.81, "share_on_the_guest": 0.47}, "lowest_empty_level": {"over_the_film's_valence_edge_eV": 2.88, "share_on_the_guest": 0.3}, "film's_strain_energy_eV": 14.46, "atoms_within_3.6_Å_of_the_guest_xyz": "O -0.32 -1.70 0.23; O -0.37 0.92 -1.46; O 1.82 -0.27 -0.46; O 0.48 1.54 1.20; O -2.00 0.27 0.65; Te -1.45 2.03 1.04; Te -2.67 -1.52 -1.31; Te 2.01 -1.99 1.81; O 0.93 -1.13 -3.14; O 0.14 -0.57 3.44; Te 3.22 1.29 0.89; Te 2.74 -1.10 -2.05"}, "hops": [{"top_eV": 5.36, "top_is": "the highest point of a pull or a band, as no saddle converged", "neighbours_at_the_top_Å": "O 1.72, O 1.74, O 1.89, O 1.90, O 2.12, O 2.12", "next_site_eV": 2.31, "neighbours_there_Å": "O 1.70, O 1.74, O 1.80, O 1.91, O 1.93", "guest_moves_Å": 2.8, "film's_largest_move_Å": 2.7, "lesser_sites_passed": 2}, {"top_eV": 4.38, "top_is": "the highest point of a pull or a band, as no saddle converged", "neighbours_at_the_top_Å": "O 1.70, O 1.77, O 1.79, O 1.89, O 2.12", "next_site_eV": 2.11, "neighbours_there_Å": "O 1.71, O 1.72, O 1.84, O 1.84, O 2.19, O 2.23", "guest_moves_Å": 0.9, "film's_largest_move_Å": 1.6}, {"top_eV": 5.48, "top_is": "the highest point of a pull or a band, as no saddle converged", "neighbours_at_the_top_Å": "O 1.75, O 1.76, O 1.90, O 2.01, O 2.12", "next_site_eV": 0.29, "neighbours_there_Å": "O 1.71, O 1.75, O 1.83, O 1.88, O 2.03, O 2.27", "guest_moves_Å": 4.0, "film's_largest_move_Å": 3.1, "lesser_sites_passed": 6}, {"top_eV": 2.04, "top_is": "the highest point of a pull or a band, as no saddle converged", "neighbours_at_the_top_Å": "O 1.74, O 1.82, O 1.88, O 1.90, O 2.01", "next_site_eV": 0.1, "neighbours_there_Å": "O 1.78, O 1.83, O 1.90, O 2.37, Te 2.42", "guest_moves_Å": 2.4, "film's_largest_move_Å": 1.7, "lesser_sites_passed": 4}, {"top_eV": 4.22, "top_is": "the highest point of a pull or a band, as no saddle converged", "neighbours_at_the_top_Å": "O 1.84, O 1.89, O 1.91, O 2.09, Te 2.90, Te 3.37", "next_site_eV": 1.06, "neighbours_there_Å": "O 1.72, O 1.83, O 1.90, O 1.95, Te 2.84", "guest_moves_Å": 2.4, "film's_largest_move_Å": 3.6, "lesser_sites_passed": 5}, {"top_eV": 4.16, "top_is": "the highest point of a pull or a band, as no saddle converged", "neighbours_at_the_top_Å": "O 1.69, O 1.85, O 1.90, O 1.98, O 2.40", "next_site_eV": 2.03, "neighbours_there_Å": "O 1.69, O 1.96, O 1.98, O 2.05, O 2.12, Te 2.71", "guest_moves_Å": 2.6, "film's_largest_move_Å": 3.1, "lesser_sites_passed": 4}], "film's_bonds_changed_at_the_end": {"broken": {"Te–O": 49, "Te–Te": 1}, "made": {"Te–O": 47, "Te–Te": 1}}, "lasting_change_in_the_film_eV": -1.83}}, "cell 2": {"search": "174 pulls (50 of them drawing together atoms of the film that had lost a bond) and 7 bands met 175 sites and 2 converged saddles, in 12,178 force calls, of which the last 7,812 gained little or nothing.", "r²SCAN": {"lowest_site": {"film's_bonds_changed": {"broken": {"Te–O": 13}, "made": {"Te–O": 7, "Te–Te": 2}}, "neighbours_Å": "O 1.71, O 1.73, O 1.81, O 1.86, O 2.04", "guest's_Bader_charge_e": 2.95, "cell's_moment_μB": 0, "lowest_empty_level": {"over_the_film's_valence_edge_eV": 2.02, "share_on_the_guest": 0.41}, "film's_strain_energy_eV": 15.73, "atoms_within_3.6_Å_of_the_guest_xyz": "O -1.00 0.79 -1.14; O 1.57 -0.03 -0.72; O 0.50 1.16 1.29; O -0.27 -1.84 -0.17; O -1.35 -0.45 1.46; Te -1.51 -2.37 1.53; Te 2.64 1.70 1.31; O 0.27 -1.68 -2.97; O 2.96 0.01 1.98"}, "highest_top": {"distance_from_the_lowest_site_Å": 5.5, "film's_bonds_changed_since_then": {"broken": {"Te–O": 13, "Te–Te": 2}, "made": {"Te–O": 13, "Te–Te": 2}}, "neighbours_Å": "O 1.73, O 1.88, O 1.98, O 2.10, O 2.23, Te 2.60", "guest's_Bader_charge_e": 2.19, "cell's_moment_μB": 0, "lowest_empty_level": {"over_the_film's_valence_edge_eV": 2.25, "share_on_the_guest": 0.42}, "film's_strain_energy_eV": 14.54, "atoms_within_3.6_Å_of_the_guest_xyz": "O -1.43 -0.80 -0.56; O 0.47 0.18 1.81; O 0.84 -1.78 -0.25; O 1.86 0.99 -0.07; O -1.77 1.14 0.72; Te -0.10 0.43 -2.56; Te 1.98 1.67 1.75; Te -1.20 2.86 0.94; Te 0.75 -2.42 2.33; Te -0.19 -2.92 -1.82; O -1.06 -2.11 2.52; O -0.11 -1.38 -3.16"}, "hops": [{"top_eV": 2.0, "neighbours_at_the_top_Å": "O 1.72, O 1.81, O 1.92, O 2.04, O 2.11, Te 2.77", "next_site_eV": 0.41, "neighbours_there_Å": "O 1.71, O 1.77, O 1.84, O 2.11, Te 2.55", "guest_moves_Å": 0.4, "film's_largest_move_Å": 1.6, "lesser_sites_passed": 1}, {"top_eV": 1.71, "top_is": "the highest point of a pull or a band, as no saddle converged", "neighbours_at_the_top_Å": "O 1.70, O 1.73, O 1.81, Te 2.45", "next_site_eV": 0.04, "neighbours_there_Å": "O 1.71, O 1.83, O 1.93, O 2.03, Te 2.45", "guest_moves_Å": 1.1, "film's_largest_move_Å": 1.6}, {"top_eV": 6.58, "top_is": "the highest point of a pull or a band, as no saddle converged", "neighbours_at_the_top_Å": "O 1.73, O 1.88, O 1.98, O 2.10, O 2.23, Te 2.60", "next_site_eV": 2.46, "neighbours_there_Å": "O 1.69, O 1.90, O 1.97, O 2.00, O 2.06, Te 2.70", "guest_moves_Å": 5.6, "film's_largest_move_Å": 4.0, "lesser_sites_passed": 3}, {"top_eV": 5.76, "top_is": "the highest point of a pull or a band, as no saddle converged", "neighbours_at_the_top_Å": "O 1.69, O 1.83, O 2.03, O 2.50, Te 2.58, O 2.69", "next_site_eV": 2.93, "neighbours_there_Å": "O 1.73, O 1.97, O 1.97, O 1.98, O 2.04, O 2.18", "guest_moves_Å": 2.4, "film's_largest_move_Å": 2.3, "lesser_sites_passed": 1}, {"top_eV": 5.46, "top_is": "the highest point of a pull or a band, as no saddle converged", "neighbours_at_the_top_Å": "O 1.82, O 1.86, O 1.86, O 1.92, O 2.23, O 2.44, Te 3.02", "next_site_eV": 1.41, "neighbours_there_Å": "O 1.70, O 1.90, O 1.91, O 2.02, O 2.09, O 2.19", "guest_moves_Å": 1.1, "film's_largest_move_Å": 2.7}, {"top_eV": 5.63, "top_is": "the highest point of a pull or a band, as no saddle converged", "neighbours_at_the_top_Å": "O 1.72, O 1.93, O 1.93, O 2.02, O 2.47, O 2.70, Te 3.00", "next_site_eV": 2.34, "neighbours_there_Å": "O 1.70, O 1.73, O 1.77, O 1.87, O 2.09", "guest_moves_Å": 2.9, "film's_largest_move_Å": 2.8, "lesser_sites_passed": 1}], "film's_bonds_changed_at_the_end": {"broken": {"Te–O": 22, "Te–Te": 2}, "made": {"Te–O": 21, "Te–Te": 1}}, "lasting_change_in_the_film_eV": -0.68}}}, "doubts": ["Some of these results are doubtful; see the notes after them."], "notes_on_the_results": {"doubts": ["At the highest top in cell 1, in PBEsol, an electron lies in the film, away from the guest.", "The highest top in cell 1 is the highest point of a pull or a band, as no saddle converged, so it's rough.", "The highest top in cell 2 is the highest point of a pull or a band, as no saddle converged, so it's rough."]}, "run_times": ["further relaxations at one charge, in r²SCAN at the searches' cutoff, in our DFT code, 2 runs (103 atoms): 172 to 217 s each on one H100.", "a stretch of the search for hops, in r²SCAN at the searches' cutoff, in our DFT code, 4 runs (103 atoms): 429 to 1,580 s each on one H100.", "searches for saddles and their ends with a learned potential, and not DFT, 4 runs (103 atoms): 807 to 1,026 s each on one shared H100.", "single points in r²SCAN, with the search for lower states, in our DFT code, 8 runs (102 to 103 atoms): 186 to 3,082 s each on 8 vCPUs (AMD EPYC 9755).", "single points in r²SCAN, then r²SCAN+rVV10, then PBEsol, with the search for lower states, in our DFT code, 5 runs (103 atoms): 230 to 681 s each on 8 vCPUs (AMD EPYC 9755).", "single points in HSE06, then DD-PBE0, with the search for lower states, in our DFT code, 5 runs (103 atoms): 30 to 66 s each on one H100.", "relaxations of the film with the guest taken out, in r²SCAN at the searches' cutoff, in our DFT code, 2 runs (102 atoms): 1,097 to 1,182 s each on 4 vCPUs (AMD EPYC 9755)."]}